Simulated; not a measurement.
{"formula": "Eu2AlH7", "space_group": "C2/c", "property": "refractive index and optical absorption", "method": {"name": "r²SCAN by independent particles, moved to HSE06's gap, without excitons, local fields, phonons or spin–orbit coupling", "program": "dft", "known_error": "We have no test on magnets, and in our tests on 54 other crystals with direct gaps over 1.2 eV, it missed the refractive index measured below the gap by 3% on average."}, "notes": ["The onsets share the error of HSE06's gap. In our tests on three rock-salt chalcogenides of divalent europium, HSE06's gap was 1 to 1.5 eV narrower than the measured one, and we have no test on its other compounds.", "The remaining notes are on the crystal's structure and ground state.", "r²SCAN can make the volume of a compound of divalent Eu 5% too small.", "r²SCAN puts europium's filled 4f states too high, so the real gap may be much wider than r²SCAN's.", "r²SCAN can choose the wrong magnetic order, or give one to a crystal that really has none."], "caution": "Some of these results are doubtful; see the notes after them.", "values": {"refractive_index_at_long_wavelengths": 2.36, "electronic_permittivity": 5.55, "refractive_index_at_589_nm": 3.06, "refractive_index_at_589_nm_by_polarisation": {"at 11° from c": 2.84, "along b": 2.95, "at 37° from a": 3.38}, "birefringence_at_long_wavelengths": 0.108, "birefringence_at_589_nm": 0.536, "abbe_number": null, "onset_of_direct_absorption_at_1_per_μm_eV": 2.08, "onset_above_band_gap_eV": 0.07, "onset_of_direct_absorption_at_10_per_μm_eV": 2.24, "direct_absorption_at_589_nm_per_μm": 2.9, "efficiency_of_an_ideal_solar_cell_0.5_μm_thick_by_direct_absorption_percent": 20.1}, "structure": {"cell": {"a": 13.266, "b": 9.534, "c": 7.785, "beta": 115.54}, "sites": [["Eu", "8f", 0.0937, 0.1733, 0.0193], ["Eu", "8f", 0.1366, 0.4292, 0.4779], ["Al", "8f", 0.1724, 0.1475, 0.6894], ["H", "8f", 0.0596, 0.4001, 0.1285], ["H", "8f", 0.072, 0.0395, 0.702], ["H", "8f", 0.0849, 0.1776, 0.4516], ["H", "8f", 0.0939, 0.2914, 0.7252], ["H", "8f", 0.2323, 0.2391, 0.3333], ["H", "8f", 0.2402, 0.0014, 0.6636], ["H", "8f", 0.2461, 0.3572, 0.0703]], "relaxed_in": "r²SCAN", "starting_structure": "a guess, made by putting other elements into another crystal's structure, and relaxing or resizing it with learned potentials"}, "ground_state": {"method": "r²SCAN", "program": "dft", "energy_above_hull_meV_per_atom": 0, "magnetic_order": "ferromagnetic"}, "notes_on_the_results": {"notes": ["Every transition is moved up by 1.59 eV, which makes the least direct gap 2.08 eV, as in HSE06. The band gap in HSE06 is 2.01 eV, and without phonons nothing is absorbed between the two.", "The transition across r²SCAN's least direct gap, at Γ, is weak: its Kane energy 2|p|²/m is 0.03 eV, as a mean over polarisations. That is summed over the 2 transitions within about 0.03 eV of the lowest. No transition at that point up to 3.0 eV higher has a mean Kane energy of 1 eV.", "The polarisations' onsets lie close together: their spread, from where one reaches 1 per μm to where all do, is 0.06 eV.", "Up to 9 eV, the mean ε₂, smoothed by 0.1 eV, has peaks of 5.8 at 2.8 eV, 5.7 at 7.0 eV and 5.5 at 8.3 eV.", "Light of 589 nm lies above the direct gap, so the index there is the real part of a complex one, which we haven't tested and which can change fast with the wavelength. The mean index rises by 0.0397 from 656 to 486 nm, for an Abbe number of 52.0, which doesn't count, since the crystal absorbs at or near those wavelengths.", "Sunlight (AM1.5G) offers 14.5 mA/cm² above the band gap of 2.01 eV, of which a film 500 nm thick on a mirror, with no reflection at its front, absorbs 12.8 by direct transitions. With only the radiative loss of a perfect absorber with that gap, a film's efficiency would be 20.1%. That is as uncertain as the absorption near the edge.", "The shift exceeds the gap that it corrects, so the strength of the absorption near the edge is uncertain. Where that absorption is strong, the index is uncertain too, even at long wavelengths. In a magnet one shift for all transitions is crude, and those within an ion's own shell, which colour many such crystals, are missing. r²SCAN misplaces the f levels of Eu, so the transitions from or to them are unreliable."]}, "run_times": {"this_property": ["HSE06 single point with band energies (40 atoms, 18 k-points, bands at 7 k-points, spin-polarised): 2.6 min on 16 vCPUs (Intel Xeon).", "r²SCAN single point with independent-particle optics (40 atoms, 96 k-points, 316 bands, k·p interpolation between the k-points, spin-polarised): 6.5 min on 16 vCPUs (Intel Xeon).", "r²SCAN single point with independent-particle optics (40 atoms, 96 k-points, 1 k-point for the optics, 141 empty bands, spin-polarised): 4.0 min on 16 vCPUs (Intel Xeon).", "Together these used 3.5 vCPU-hours."]}}